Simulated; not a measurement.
{"formula": "SrMnF6", "space_group": "R-3m", "property": "surface energy and band edges", "of": {"face": "(0 1 -1 2)", "termination": "F, with 2 F at 1.04 Å beneath it as cut"}, "method": {"name": "r²SCAN+U (U = 1.7 eV on Mn) on a slab, with HSE06 for the band edges that are marked so", "program": "dft", "known_error": "Magnets with a gap are untested, and on ten faces of other crystals ionisation energies were on average 0.8 eV too low in r²SCAN and 0.4 eV off in HSE06, and up to 1.7 and 1.1 too low. No slab in those tests had a U."}, "notes": ["The slab was started in the crystal's magnetic order, and no other was tried at the face.", "The band edges are the crystal's own, and leave out the face's states in the gap.", "The moments are sizes, for each element's outermost atoms, however deep those lie. Each is within a sphere whose radius is about 0.4 of its atom's shortest bond, so a change in that bond at the face changes the value by that alone.", "The cut isn't flat, but goes round some atoms.", "The cut breaks 24.0 Sr–F (2.67 to 2.71 Å) bonds per nm², for the two new faces together.", "With a U, the d or f electrons at a face may have several states, and no other was sought.", "The slab is bare and stoichiometric. A learned potential (PET-OMat) chose its cut and starting positions, from which r²SCAN+U relaxed it, with its middle held. A reconstruction may have been missed.", "The remaining notes are on the crystal's structure and ground state.", "In our tests on five chlorides and bromides, the gap in r²SCAN with a U was up to 1.5 eV too narrow. We have tested no fluoride, whose gap may be several eV too narrow.", "r²SCAN+U can choose the wrong magnetic order, or give one to a crystal that really has none."], "caution": "The crystal's structure or ground state is in some doubt; see the notes after the results.", "structure": {"cell": {"a": 7.116, "c": 6.776}, "sites": [["Sr", "3a", 0, 0, 0], ["Mn", "3b", 0, 0, 0.5], ["F", "18h", 0.1168, 0.8832, 0.6614]], "relaxed_in": "r²SCAN+U (U = 1.7 eV on Mn)", "starting_structure": "a calculated one from the Materials Cloud three-dimensional crystals database, as copied in the data set Massive Atomic Diversity", "slab": {"atoms": 48, "thickness_A": 17.8, "surface_cell": {"a": 4.69, "b": 7.12, "gamma": 90.0}}}, "values": {"surface_energy_J_per_m2": 0.54, "ionisation_energy_eV": 9.34, "electron_affinity_eV": 5.75, "ionisation_energy_hse06_eV": 10.54, "electron_affinity_hse06_eV": 5.36, "gap_at_face_eV": 2.93, "filled_surface_states_above_valence_top_eV": 0.44, "empty_surface_states_below_conduction_bottom_eV": 0.22, "tensile_surface_stress_averaged_over_directions_N_per_m": 1.1, "outer_atoms_move_out_from_slab_middle_A": {"F": -0.02}, "moment_within_spheres_of_topmost_atoms_μB": {"Mn": 2.43}, "their_moment_within_spheres_in_the_crystal_μB": {"Mn": 2.49}}, "ground_state": {"method": "r²SCAN+U", "program": "dft", "energy_above_hull_meV_per_atom": 0, "magnetic_order": "ferromagnetic", "kind_of_order_is_decided_in_this_method": false}, "notes_on_the_results": {"notes": ["The remaining notes are on the crystal's structure and ground state.", "The magnetic order is undecided, since the lowest states are too close to rank with confidence.", "The gap depends on the order: in r²SCAN+U and on the same k-points, another state, with opposed spins and no net moment, has a gap that is 0.13 eV wider."]}, "run_times": {"this_property": ["The learned potential PET-OMat, first guess at the structure, which DFT may not use (8 atoms): 20 s on 4 vCPUs (Intel Xeon).", "The learned potential PET-OMat, screening and relaxations of candidate slabs, 3 runs (at most 96 atoms): from 71 s (1 face) to 7.0 min (13 faces) on 16 vCPUs (AMD EPYC), summing to 9.4 min.", "r²SCAN+U relaxation in a fixed cell, 6 runs (spin-polarised, cell with vacuum): from 24 s (24 atoms, 12 k-points, 5 steps) to 58 s (64 atoms, 9 k-points, 5 steps) on 16 vCPUs (AMD EPYC), summing to 3.8 min.", "r²SCAN+U single point, 7 runs (spin-polarised, cell with vacuum): from 19 s (40 atoms, 4 k-points) to 39 s (40 atoms, 20 k-points) on 16 vCPUs (AMD EPYC), summing to 3.3 min.", "r²SCAN+U single point, 5 runs (spin-polarised): from 11 s (8 atoms, 108 k-points) to 41 s (32 atoms, 6 k-points, cell with vacuum) on 4 vCPUs (AMD EPYC), summing to 1.8 min.", "r²SCAN+U single point with band energies, 3 runs (spin-polarised, cell with vacuum): from 66 s (40 atoms, 20 k-points, bands at 29 k-points) to 79 s (64 atoms, 9 k-points, bands at 16 k-points) on 16 vCPUs (AMD EPYC), summing to 3.5 min.", "r²SCAN+U single point with band energies, 2 runs (8 atoms, bands at 1 k-point, spin-polarised): 7 s (54 k-points) and 7 s (108 k-points) on 4 vCPUs (AMD EPYC).", "HSE06 single point with band energies (8 atoms, 54 k-points, bands at 4 k-points, spin-polarised): 18 s on 16 vCPUs (AMD EPYC).", "HSE06 single point, 3 runs (spin-polarised, cell with vacuum): from 5.5 min (24 atoms, 6 k-points) to 24 min (40 atoms, 4 k-points) on 16 vCPUs (AMD EPYC), summing to 40 min.", "Together these used 16 vCPU-hours.", "These runs were for 3 cuts of its faces together."]}}